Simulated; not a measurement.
{"material": "amorphous Nd₀.₉Al₀.₁O₁.₅ on GaN", "family": "amorphous insulators on GaN and silicon carbide", "design": {"channel": "GaN", "host": "Nd", "guest": "Al", "share": 0.1, "nitrogen": 0}, "what": "one periodic stack of amorphous Nd₀.₉Al₀.₁O₁.₅ and GaN(0001), with two interfaces", "formula": "Al4Ga120Nd36H18N120O69", "method": "Quenched from the melt with the learned potential PET-MAD, and partly relaxed in r²SCAN (our DFT code) with the channel's inner planes held. The barriers use this stack's line-up, HSE06 edges for the channel, and dielectric-dependent PBE0 edges for the vibrating glass. The channel is two mirrored halves, whose backs are capped with hydrogen and face each other across a gap.", "check_against_measurements": {"summary": "Barriers for holes were compared with 18 photoemission values from three groups, mostly of simple oxides on GaN. A change of insulator within one group's values was 0.63 eV off, against 1.03 eV for predicting no change, but among the metal oxides alone it was hardly better than predicting no change. Barriers for electrons failed the same check (1.6 eV off, no better than no change), and oxynitrides, the interface's own dipole and the other properties are unchecked.", "properties": {"barrier for holes": {"bar": "missed, with an error in a change of 0.63 eV, where 0.5 was allowed and predicting no change gives 1.03", "least_change_taken_as_resolved": "0.65 eV"}}, "failed": {"barrier for electrons": "an error in a change of 1.63 eV, against a bar of 0.50 and 1.60 for predicting no change"}}, "known_limit": "Against 12 measured cases on GaN and SiC, ten of this method's conduction edges were within about 0.8 eV, as often high as low. MgO's was about 3 eV too low, and that of an oxide of Al and Ti 1.5 eV too high. So a change in the barrier for electrons between insulators was no better than predicting none. Where our DFT code holds a lanthanide's 4f shell in the core, it uses pslibrary's PAW files with an added f projector. That projector was set by agreement with VASP, so a repeat in VASP isn't wholly independent.", "caveats": ["The learned potential treated Nd as La. DFT has Nd with its 4f shell in the core, so the edges leave out any 4f levels.", "By our own rule, a cell is partly crystallised if its cations' strongest Bragg peak is over half a perfect crystal's. Glassy ones have 0.15 to 0.4 of it, and some lie between.", "The hybrid's gaps of these glasses can miss those of real films by about 2 eV either way. Silica's is 9.9 eV against a measured 8.9 (Afanas'ev and Stesmans, 2000), and MgO's barriers on GaN are 2.3 eV for holes and 0.1 for electrons, against a measured 1.2 and 2.8 (Supardan and colleagues, 2019)."], "quench_ps": 13.8, "partly_crystallised": false, "strongest_bragg_peak_of_the_cations": 0.3, "barriers_ev": {"electrons": 1.826, "holes": 0.257}, "r2scan_gap_at_one_k_point_ev": 2.068, "largest_force_left_ev_angstrom": 0.153, "structure_from_learned_potential": {"lattice_angstrom": [[9.567, 5.524, 0.0], [-9.567, 5.524, 0.0], [0.0, 0.0, 47.948]], "sites_fractional": [["Ga", 0.0002, 0.4971, 0.5866], ["Ga", 0.1635, 0.825, 0.5871], ["Ga", 0.9964, 0.9938, 0.5861], ["Ga", 0.1664, 0.3322, 0.5869], ["Ga", 0.3377, 0.6702, 0.586], ["Ga", 0.3238, 0.1582, 0.5864], ["Ga", 0.4957, 0.4961, 0.5762], ["Ga", 0.6693, 0.8281, 0.5845], ["Ga", 0.4982, 0.0036, 0.588], ["Ga", 0.6597, 0.3417, 0.586], ["Ga", 0.8347, 0.6634, 0.575], ["Ga", 0.8322, 0.1593, 0.5856], ["N", 0.167, 0.6622, 0.5723], ["N", 0.3296, 0.9951, 0.5728], ["N", 0.1614, 0.1632, 0.5726], ["N", 0.3308, 0.5, 0.5714], ["N", 0.5051, 0.8384, 0.5729], ["N", 0.4901, 0.3261, 0.5709], ["N", 0.6653, 0.6609, 0.5692], ["N", 0.8322, 0.9945, 0.5713], ["N", 0.6661, 0.1724, 0.5742], ["N", 0.8331, 0.4956, 0.5709], ["N", 0.0011, 0.8314, 0.571], ["N", 0.9988, 0.3294, 0.5726], ["Ga", 0.1665, 0.6663, 0.5316], ["Ga", 0.3334, 0.9992, 0.5318], ["Ga", 0.1662, 0.1667, 0.5317], ["Ga", 0.3298, 0.4999, 0.5301], ["Ga", 0.5003, 0.8347, 0.5317], ["Ga", 0.4987, 0.3297, 0.5299], ["Ga", 0.6662, 0.668, 0.5282], ["Ga", 0.834, 0.0001, 0.5309], ["Ga", 0.6664, 0.1665, 0.5322], ["Ga", 0.8338, 0.4963, 0.5298], ["Ga", 0.0038, 0.8367, 0.5299], ["Ga", 0.9999, 0.3325, 0.5317], ["N", 0.0, 0.5, 0.5177], ["N", 0.1667, 0.8333, 0.5177], ["N", 0.0, 0.0, 0.5177], ["N", 0.1667, 0.3333, 0.5177], ["N", 0.3333, 0.6667, 0.5177], ["N", 0.3333, 0.1667, 0.5177], ["N", 0.5, 0.5, 0.5177], ["N", 0.6667, 0.8333, 0.5177], ["N", 0.5, 0.0, 0.5177], ["N", 0.6667, 0.3333, 0.5177], ["N", 0.8333, 0.6667, 0.5177], ["N", 0.8333, 0.1667, 0.5177], ["Ga", 0.0, 0.5, 0.4768], ["Ga", 0.1667, 0.8333, 0.4768], ["Ga", 0.0, 0.0, 0.4768], ["Ga", 0.1667, 0.3333, 0.4768], ["Ga", 0.3333, 0.6667, 0.4768], ["Ga", 0.3333, 0.1667, 0.4768], ["Ga", 0.5, 0.5, 0.4768], ["Ga", 0.6667, 0.8333, 0.4768], ["Ga", 0.5, 0.0, 0.4768], ["Ga", 0.6667, 0.3333, 0.4768], ["Ga", 0.8333, 0.6667, 0.4768], ["Ga", 0.8333, 0.1667, 0.4768], ["N", 0.1667, 0.6667, 0.4635], ["N", 0.3333, 1.0, 0.4635], ["N", 0.1667, 0.1667, 0.4635], ["N", 0.3333, 0.5, 0.4635], ["N", 0.5, 0.8333, 0.4635], ["N", 0.5, 0.3333, 0.4635], ["N", 0.6667, 0.6667, 0.4635], ["N", 0.8333, 1.0, 0.4635], ["N", 0.6667, 0.1667, 0.4635], ["N", 0.8333, 0.5, 0.4635], ["N", 0.0, 0.8333, 0.4635], ["N", 1.0, 0.3333, 0.4635], ["Ga", 0.1667, 0.6667, 0.4227], ["Ga", 0.3333, 1.0, 0.4227], ["Ga", 0.1667, 0.1667, 0.4227], ["Ga", 0.3333, 0.5, 0.4227], ["Ga", 0.5, 0.8333, 0.4227], ["Ga", 0.5, 0.3333, 0.4227], ["Ga", 0.6667, 0.6667, 0.4227], ["Ga", 0.8333, 1.0, 0.4227], ["Ga", 0.6667, 0.1667, 0.4227], ["Ga", 0.8333, 0.5, 0.4227], ["Ga", 0.0, 0.8333, 0.4227], ["Ga", 1.0, 0.3333, 0.4227], ["N", 0.0, 0.5, 0.4093], ["N", 0.1667, 0.8333, 0.4093], ["N", 0.0, 0.0, 0.4093], ["N", 0.1667, 0.3333, 0.4093], ["N", 0.3333, 0.6667, 0.4093], ["N", 0.3333, 0.1667, 0.4093], ["N", 0.5, 0.5, 0.4093], ["N", 0.6667, 0.8333, 0.4093], ["N", 0.5, 0.0, 0.4093], ["N", 0.6667, 0.3333, 0.4093], ["N", 0.8333, 0.6667, 0.4093], ["N", 0.8333, 0.1667, 0.4093], ["Ga", 0.0, 0.5, 0.3685], ["Ga", 0.1667, 0.8333, 0.3685], ["Ga", 0.0, 0.0, 0.3685], ["Ga", 0.1667, 0.3333, 0.3685], ["Ga", 0.3333, 0.6667, 0.3685], ["Ga", 0.3333, 0.1667, 0.3685], ["Ga", 0.5, 0.5, 0.3685], ["Ga", 0.6667, 0.8333, 0.3685], ["Ga", 0.5, 0.0, 0.3685], ["Ga", 0.6667, 0.3333, 0.3685], ["Ga", 0.8333, 0.6667, 0.3685], ["Ga", 0.8333, 0.1667, 0.3685], ["N", 0.1667, 0.6667, 0.3552], ["N", 0.3333, 1.0, 0.3552], ["N", 0.1667, 0.1667, 0.3552], ["N", 0.3333, 0.5, 0.3552], ["N", 0.5, 0.8333, 0.3552], ["N", 0.5, 0.3333, 0.3552], ["N", 0.6667, 0.6667, 0.3552], ["N", 0.8333, 1.0, 0.3552], ["N", 0.6667, 0.1667, 0.3552], ["N", 0.8333, 0.5, 0.3552], ["N", 0.0, 0.8333, 0.3552], ["N", 1.0, 0.3333, 0.3552], ["H", 0.3333, 1.0, 0.3339], ["H", 0.1667, 0.1667, 0.3339], ["H", 0.3333, 0.5, 0.3339], ["H", 0.5, 0.8333, 0.3339], ["H", 0.6667, 0.6667, 0.3339], ["H", 0.6667, 0.1667, 0.3339], ["H", 0.8333, 0.5, 0.3339], ["H", 0.0, 0.8333, 0.3339], ["H", 1.0, 0.3333, 0.3339], ["Ga", 0.0037, 0.5083, 0.999], ["Ga", 0.171, 0.8389, 0.9987], ["Ga", 0.9866, 0.9859, 0.0013], ["Ga", 0.1606, 0.327, 0.9976], ["Ga", 0.3329, 0.6652, 0.9966], ["Ga", 0.3388, 0.1719, 0.0003], ["Ga", 0.506, 0.5083, 0.9948], ["Ga", 0.6641, 0.8332, 0.0122], ["Ga", 0.4986, 0.0037, 0.9974], ["Ga", 0.6725, 0.3346, 0.9989], ["Ga", 0.8339, 0.6664, 0.0109], ["Ga", 0.827, 0.1595, 0.9993], ["N", 0.1724, 0.6718, 0.0125], ["N", 0.335, 0.0033, 0.0134], ["N", 0.16, 0.1594, 0.0119], ["N", 0.3325, 0.4968, 0.0105], ["N", 0.4961, 0.8332, 0.0127], ["N", 0.507, 0.3433, 0.0118], ["N", 0.6657, 0.6658, 0.0152], ["N", 0.8321, 0.0002, 0.0162], ["N", 0.6646, 0.1647, 0.0132], ["N", 0.8348, 0.4998, 0.0147], ["N", 0.0031, 0.8312, 0.0155], ["N", 0.9962, 0.3332, 0.0114], ["Ga", 0.1675, 0.6675, 0.0533], ["Ga", 0.3338, 0.0008, 0.0538], ["Ga", 0.1669, 0.1669, 0.0534], ["Ga", 0.3331, 0.4995, 0.0523], ["Ga", 0.4942, 0.8335, 0.0548], ["Ga", 0.5015, 0.3353, 0.053], ["Ga", 0.6638, 0.663, 0.0568], ["Ga", 0.8366, 0.0038, 0.0564], ["Ga", 0.6659, 0.1658, 0.0536], ["Ga", 0.8335, 0.4961, 0.0555], ["Ga", 0.004, 0.836, 0.0559], ["Ga", 0.0001, 0.3335, 0.0531], ["N", 0.0, 0.5, 0.0675], ["N", 0.1667, 0.8333, 0.0675], ["N", 0.0, 0.0, 0.0675], ["N", 0.1667, 0.3333, 0.0675], ["N", 0.3333, 0.6667, 0.0675], ["N", 0.3333, 0.1667, 0.0675], ["N", 0.5, 0.5, 0.0675], ["N", 0.6667, 0.8333, 0.0675], ["N", 0.5, 0.0, 0.0675], ["N", 0.6667, 0.3333, 0.0675], ["N", 0.8333, 0.6667, 0.0675], ["N", 0.8333, 0.1667, 0.0675], ["Ga", 0.0, 0.5, 0.1083], ["Ga", 0.1667, 0.8333, 0.1083], ["Ga", 0.0, 0.0, 0.1083], ["Ga", 0.1667, 0.3333, 0.1083], ["Ga", 0.3333, 0.6667, 0.1083], ["Ga", 0.3333, 0.1667, 0.1083], ["Ga", 0.5, 0.5, 0.1083], ["Ga", 0.6667, 0.8333, 0.1083], ["Ga", 0.5, 0.0, 0.1083], ["Ga", 0.6667, 0.3333, 0.1083], ["Ga", 0.8333, 0.6667, 0.1083], ["Ga", 0.8333, 0.1667, 0.1083], ["N", 0.1667, 0.6667, 0.1217], ["N", 0.3333, 1.0, 0.1217], ["N", 0.1667, 0.1667, 0.1217], ["N", 0.3333, 0.5, 0.1217], ["N", 0.5, 0.8333, 0.1217], ["N", 0.5, 0.3333, 0.1217], ["N", 0.6667, 0.6667, 0.1217], ["N", 0.8333, 1.0, 0.1217], ["N", 0.6667, 0.1667, 0.1217], ["N", 0.8333, 0.5, 0.1217], ["N", 0.0, 0.8333, 0.1217], ["N", 1.0, 0.3333, 0.1217], ["Ga", 0.1667, 0.6667, 0.1625], ["Ga", 0.3333, 1.0, 0.1625], ["Ga", 0.1667, 0.1667, 0.1625], ["Ga", 0.3333, 0.5, 0.1625], ["Ga", 0.5, 0.8333, 0.1625], ["Ga", 0.5, 0.3333, 0.1625], ["Ga", 0.6667, 0.6667, 0.1625], ["Ga", 0.8333, 1.0, 0.1625], ["Ga", 0.6667, 0.1667, 0.1625], ["Ga", 0.8333, 0.5, 0.1625], ["Ga", 0.0, 0.8333, 0.1625], ["Ga", 1.0, 0.3333, 0.1625], ["N", 0.0, 0.5, 0.1759], ["N", 0.1667, 0.8333, 0.1759], ["N", 0.0, 0.0, 0.1759], ["N", 0.1667, 0.3333, 0.1759], ["N", 0.3333, 0.6667, 0.1759], ["N", 0.3333, 0.1667, 0.1759], ["N", 0.5, 0.5, 0.1759], ["N", 0.6667, 0.8333, 0.1759], ["N", 0.5, 0.0, 0.1759], ["N", 0.6667, 0.3333, 0.1759], ["N", 0.8333, 0.6667, 0.1759], ["N", 0.8333, 0.1667, 0.1759], ["Ga", 0.0, 0.5, 0.2167], ["Ga", 0.1667, 0.8333, 0.2167], ["Ga", 0.0, 0.0, 0.2167], ["Ga", 0.1667, 0.3333, 0.2167], ["Ga", 0.3333, 0.6667, 0.2167], ["Ga", 0.3333, 0.1667, 0.2167], ["Ga", 0.5, 0.5, 0.2167], ["Ga", 0.6667, 0.8333, 0.2167], ["Ga", 0.5, 0.0, 0.2167], ["Ga", 0.6667, 0.3333, 0.2167], ["Ga", 0.8333, 0.6667, 0.2167], ["Ga", 0.8333, 0.1667, 0.2167], ["N", 0.1667, 0.6667, 0.23], ["N", 0.3333, 1.0, 0.23], ["N", 0.1667, 0.1667, 0.23], ["N", 0.3333, 0.5, 0.23], ["N", 0.5, 0.8333, 0.23], ["N", 0.5, 0.3333, 0.23], ["N", 0.6667, 0.6667, 0.23], ["N", 0.8333, 1.0, 0.23], ["N", 0.6667, 0.1667, 0.23], ["N", 0.8333, 0.5, 0.23], ["N", 0.0, 0.8333, 0.23], ["N", 1.0, 0.3333, 0.23], ["H", 0.3333, 1.0, 0.2513], ["H", 0.1667, 0.1667, 0.2513], ["H", 0.3333, 0.5, 0.2513], ["H", 0.5, 0.8333, 0.2513], ["H", 0.6667, 0.6667, 0.2513], ["H", 0.6667, 0.1667, 0.2513], ["H", 0.8333, 0.5, 0.2513], ["H", 0.0, 0.8333, 0.2513], ["H", 1.0, 0.3333, 0.2513], ["O", 0.1413, 0.3035, 0.9589], ["O", 0.1514, 0.5011, 0.8415], ["Nd", 0.0788, 0.2706, 0.8167], ["Al", 0.944, 0.927, 0.7009], ["Nd", 0.0948, 0.7576, 0.7274], ["Nd", 0.2746, 0.9761, 0.654], ["O", 0.6938, 0.2083, 0.6871], ["O", 0.2919, 0.46, 0.744], ["Nd", 0.6898, 0.8692, 0.9464], ["Nd", 0.7785, 0.9297, 0.7591], ["Nd", 0.8307, 0.7418, 0.6479], ["O", 0.5804, 0.8565, 0.7864], ["O", 0.7142, 0.3421, 0.962], ["O", 0.0204, 0.7398, 0.8394], ["O", 0.8249, 0.13, 0.6239], ["O", 0.9997, 0.5386, 0.9618], ["O", 0.3751, 0.5188, 0.8809], ["O", 0.4947, 0.0087, 0.627], ["O", 0.6009, 0.0418, 0.8555], ["Nd", 0.7812, 0.2653, 0.782], ["Nd", 0.2528, 0.2447, 0.724], ["O", 0.198, 0.1389, 0.7716], ["O", 0.9052, 0.8269, 0.7316], ["Al", 0.167, 0.5098, 0.7504], ["Nd", 0.7217, 0.5625, 0.746], ["Nd", 0.7727, 0.291, 0.6438], ["O", 0.7697, 0.3782, 0.7388], ["O", 0.753, 0.7532, 0.8559], ["O", 0.286, 0.7284, 0.8773], ["O", 0.1022, 0.0813, 0.8359], ["O", 0.8053, 0.7919, 0.9165], ["O", 0.8355, 0.418, 0.8242], ["Nd", 0.6954, 0.907, 0.8315], ["Nd", 0.5312, 0.2147, 0.9319], ["Nd", 0.138, 0.0816, 0.9425], ["O", 0.3919, 0.74, 0.6798], ["O", 0.4909, 0.3545, 0.7369], ["O", 0.3115, 0.942, 0.7313], ["Nd", 0.5397, 0.1838, 0.7213], ["Al", 0.3216, 0.6087, 0.8581], ["O", 0.9272, 0.9187, 0.9656], ["O", 0.4469, 0.7066, 0.8323], ["O", 0.3828, 0.0327, 0.8996], ["O", 0.2626, 0.8824, 0.8057], ["O", 0.6022, 0.6934, 0.7454], ["Nd", 0.0155, 0.1478, 0.6516], ["Nd", 0.3152, 0.836, 0.9283], ["O", 0.0408, 0.3984, 0.7755], ["O", 0.4602, 0.3536, 0.9072], ["Nd", 0.6313, 0.586, 0.8923], ["O", 0.5487, 0.5791, 0.959], ["O", 0.0734, 0.7843, 0.9058], ["O", 0.6036, 0.456, 0.8528], ["Nd", 0.4214, 0.9173, 0.7715], ["Nd", 0.0328, 0.586, 0.8791], ["O", 0.9824, 0.9627, 0.6238], ["Nd", 0.5626, 0.8621, 0.6479], ["O", 0.8314, 0.8334, 0.7987], ["O", 0.7284, 0.206, 0.9022], ["O", 0.3181, 0.3835, 0.8154], ["Nd", 0.6721, 0.2959, 0.86], ["Nd", 0.9216, 0.6874, 0.9413], ["Nd", 0.1833, 0.534, 0.6538], ["O", 0.1411, 0.1353, 0.8979], ["Nd", 0.3086, 0.4826, 0.9306], ["O", 0.9779, 0.681, 0.7721], ["O", 0.6072, 0.5063, 0.7878], ["O", 0.8121, 0.8967, 0.6758], ["Nd", 0.8974, 0.2837, 0.7142], ["Nd", 0.9681, 0.9247, 0.8766], ["O", 0.7288, 0.0996, 0.7429], ["O", 0.8098, 0.5132, 0.9], ["O", 0.1421, 0.8072, 0.6246], ["O", 0.5879, 0.8983, 0.9096], ["Nd", 0.4483, 0.604, 0.7878], ["O", 0.5403, 0.1599, 0.7755], ["O", 0.486, 0.9985, 0.9596], ["O", 0.831, 0.0336, 0.8732], ["O", 0.677, 0.7775, 0.6209], ["O", 0.3183, 0.158, 0.6247], ["O", 0.2658, 0.6677, 0.7693], ["O", 0.0915, 0.5378, 0.7206], ["Nd", 0.3585, 0.9441, 0.8545], ["O", 0.9829, 0.4836, 0.6244], ["O", 0.8507, 0.1118, 0.8005], ["O", 0.0496, 0.8688, 0.6832], ["O", 0.4373, 0.1794, 0.8398], ["Nd", 0.7796, 0.6177, 0.8228], ["O", 0.3772, 0.1894, 0.6844], ["Nd", 0.4636, 0.6108, 0.7057], ["Nd", 0.9119, 0.325, 0.9377], ["Nd", 0.4222, 0.2677, 0.7938], ["O", 0.8126, 0.1096, 0.9624], ["O", 0.9745, 0.3224, 0.6695], ["Nd", 0.0933, 0.6216, 0.8057], ["O", 0.2945, 0.4107, 0.6822], ["O", 0.3482, 0.6765, 0.9583], ["O", 0.1864, 0.346, 0.6251], ["O", 0.1055, 0.4741, 0.9111], ["O", 0.017, 0.1095, 0.7063], ["O", 0.1541, 0.8583, 0.9611], ["O", 0.6483, 0.3935, 0.6224], ["Al", 0.6888, 0.042, 0.8878], ["Nd", 0.3272, 0.2813, 0.8674], ["O", 0.6154, 0.5789, 0.6746], ["Nd", 0.4383, 0.3685, 0.6519], ["Nd", 0.0764, 0.9341, 0.7986], ["O", 0.3638, 0.6742, 0.6235], ["O", 0.3501, 0.1909, 0.9624]]}, "structure_after_r2scan": {"lattice_angstrom": [[9.567, 5.524, 0.0], [-9.567, 5.524, 0.0], [0.0, 0.0, 47.948]], "sites_fractional": [["Ga", 0.0077, 0.5016, 0.5877], ["Ga", 0.1624, 0.8278, 0.588], ["Ga", 0.0011, 0.9988, 0.5868], ["Ga", 0.1661, 0.332, 0.5874], ["Ga", 0.3399, 0.671, 0.5859], ["Ga", 0.3291, 0.1644, 0.5884], ["Ga", 0.4967, 0.4973, 0.5779], ["Ga", 0.6742, 0.8303, 0.5847], ["Ga", 0.4971, 0.0011, 0.5888], ["Ga", 0.6637, 0.3391, 0.587], ["Ga", 0.8348, 0.6634, 0.5765], ["Ga", 0.8331, 0.1603, 0.5871], ["N", 0.1709, 0.6673, 0.5725], ["N", 0.3305, 0.9982, 0.5736], ["N", 0.167, 0.1662, 0.5727], ["N", 0.3315, 0.4997, 0.5715], ["N", 0.5082, 0.8391, 0.5728], ["N", 0.4957, 0.3294, 0.5717], ["N", 0.6658, 0.6611, 0.5694], ["N", 0.836, 0.9986, 0.5716], ["N", 0.666, 0.1694, 0.5745], ["N", 0.8368, 0.4971, 0.5717], ["N", 1.0, 0.8327, 0.5712], ["N", 0.9989, 0.3305, 0.5729], ["Ga", 0.1669, 0.667, 0.532], ["Ga", 0.3333, 0.9997, 0.5326], ["Ga", 0.1672, 0.1671, 0.5322], ["Ga", 0.3302, 0.4997, 0.5306], ["Ga", 0.501, 0.8353, 0.532], ["Ga", 0.4989, 0.33, 0.5307], ["Ga", 0.6662, 0.6676, 0.5288], ["Ga", 0.8346, 0.0011, 0.5314], ["Ga", 0.6664, 0.1659, 0.5328], ["Ga", 0.8343, 0.4968, 0.5306], ["Ga", 0.0032, 0.8365, 0.5305], ["Ga", 0.9997, 0.3325, 0.5323], ["N", 0.0, 0.5, 0.5177], ["N", 0.1667, 0.8333, 0.5177], ["N", 0.0, 0.0, 0.5177], ["N", 0.1667, 0.3333, 0.5177], ["N", 0.3333, 0.6667, 0.5177], ["N", 0.3333, 0.1667, 0.5177], ["N", 0.5, 0.5, 0.5177], ["N", 0.6667, 0.8333, 0.5177], ["N", 0.5, 0.0, 0.5177], ["N", 0.6667, 0.3333, 0.5177], ["N", 0.8333, 0.6667, 0.5177], ["N", 0.8333, 0.1667, 0.5177], ["Ga", 0.0, 0.5, 0.4768], ["Ga", 0.1667, 0.8333, 0.4768], ["Ga", 0.0, 0.0, 0.4768], ["Ga", 0.1667, 0.3333, 0.4768], ["Ga", 0.3333, 0.6667, 0.4768], ["Ga", 0.3333, 0.1667, 0.4768], ["Ga", 0.5, 0.5, 0.4768], ["Ga", 0.6667, 0.8333, 0.4768], ["Ga", 0.5, 0.0, 0.4768], ["Ga", 0.6667, 0.3333, 0.4768], ["Ga", 0.8333, 0.6667, 0.4768], ["Ga", 0.8333, 0.1667, 0.4768], ["N", 0.1667, 0.6667, 0.4635], ["N", 0.3333, 1.0, 0.4635], ["N", 0.1667, 0.1667, 0.4635], ["N", 0.3333, 0.5, 0.4635], ["N", 0.5, 0.8333, 0.4635], ["N", 0.5, 0.3333, 0.4635], ["N", 0.6667, 0.6667, 0.4635], ["N", 0.8333, 1.0, 0.4635], ["N", 0.6667, 0.1667, 0.4635], ["N", 0.8333, 0.5, 0.4635], ["N", 0.0, 0.8333, 0.4635], ["N", 1.0, 0.3333, 0.4635], ["Ga", 0.1667, 0.6667, 0.4227], ["Ga", 0.3333, 1.0, 0.4227], ["Ga", 0.1667, 0.1667, 0.4227], ["Ga", 0.3333, 0.5, 0.4227], ["Ga", 0.5, 0.8333, 0.4227], ["Ga", 0.5, 0.3333, 0.4227], ["Ga", 0.6667, 0.6667, 0.4227], ["Ga", 0.8333, 1.0, 0.4227], ["Ga", 0.6667, 0.1667, 0.4227], ["Ga", 0.8333, 0.5, 0.4227], ["Ga", 0.0, 0.8333, 0.4227], ["Ga", 1.0, 0.3333, 0.4227], ["N", 0.0, 0.5, 0.4093], ["N", 0.1667, 0.8333, 0.4093], ["N", 0.0, 0.0, 0.4093], ["N", 0.1667, 0.3333, 0.4093], ["N", 0.3333, 0.6667, 0.4093], ["N", 0.3333, 0.1667, 0.4093], ["N", 0.5, 0.5, 0.4093], ["N", 0.6667, 0.8333, 0.4093], ["N", 0.5, 0.0, 0.4093], ["N", 0.6667, 0.3333, 0.4093], ["N", 0.8333, 0.6667, 0.4093], ["N", 0.8333, 0.1667, 0.4093], ["Ga", 0.0, 0.5, 0.3685], ["Ga", 0.1667, 0.8333, 0.3685], ["Ga", 0.0, 0.0, 0.3685], ["Ga", 0.1667, 0.3333, 0.3685], ["Ga", 0.3333, 0.6667, 0.3685], ["Ga", 0.3333, 0.1667, 0.3685], ["Ga", 0.5, 0.5, 0.3685], ["Ga", 0.6667, 0.8333, 0.3685], ["Ga", 0.5, 0.0, 0.3685], ["Ga", 0.6667, 0.3333, 0.3685], ["Ga", 0.8333, 0.6667, 0.3685], ["Ga", 0.8333, 0.1667, 0.3685], ["N", 0.1667, 0.6667, 0.3552], ["N", 0.3333, 1.0, 0.3552], ["N", 0.1667, 0.1667, 0.3552], ["N", 0.3333, 0.5, 0.3552], ["N", 0.5, 0.8333, 0.3552], ["N", 0.5, 0.3333, 0.3552], ["N", 0.6667, 0.6667, 0.3552], ["N", 0.8333, 1.0, 0.3552], ["N", 0.6667, 0.1667, 0.3552], ["N", 0.8333, 0.5, 0.3552], ["N", 0.0, 0.8333, 0.3552], ["N", 1.0, 0.3333, 0.3552], ["H", 0.3333, 1.0, 0.3339], ["H", 0.1667, 0.1667, 0.3339], ["H", 0.3333, 0.5, 0.3339], ["H", 0.5, 0.8333, 0.3339], ["H", 0.6667, 0.6667, 0.3339], ["H", 0.6667, 0.1667, 0.3339], ["H", 0.8333, 0.5, 0.3339], ["H", 0.0, 0.8333, 0.3339], ["H", 1.0, 0.3333, 0.3339], ["Ga", 0.0025, 0.5109, 0.9985], ["Ga", 0.1713, 0.841, 0.9974], ["Ga", 0.9863, 0.9859, 0.0006], ["Ga", 0.1626, 0.331, 0.9971], ["Ga", 0.3312, 0.6671, 0.9958], ["Ga", 0.3404, 0.1742, 0.999], ["Ga", 0.5075, 0.5155, 0.9949], ["Ga", 0.6629, 0.8309, 0.0095], ["Ga", 0.4987, 0.0046, 0.9966], ["Ga", 0.6714, 0.335, 0.9983], ["Ga", 0.8348, 0.6666, 0.0092], ["Ga", 0.8282, 0.1606, 0.9981], ["N", 0.1715, 0.674, 0.0123], ["N", 0.3355, 0.0054, 0.0129], ["N", 0.1606, 0.1612, 0.0112], ["N", 0.3327, 0.5, 0.0106], ["N", 0.4959, 0.8334, 0.0122], ["N", 0.5067, 0.3457, 0.0113], ["N", 0.668, 0.6668, 0.0158], ["N", 0.8305, 0.9994, 0.0152], ["N", 0.6655, 0.1654, 0.0128], ["N", 0.8332, 0.4994, 0.0147], ["N", 0.0034, 0.8319, 0.015], ["N", 0.9972, 0.3354, 0.0111], ["Ga", 0.1675, 0.6681, 0.0529], ["Ga", 0.3338, 0.001, 0.0532], ["Ga", 0.1669, 0.167, 0.0528], ["Ga", 0.3331, 0.5, 0.0521], ["Ga", 0.4951, 0.8336, 0.054], ["Ga", 0.5015, 0.3358, 0.0525], ["Ga", 0.6646, 0.664, 0.0564], ["Ga", 0.8354, 0.0029, 0.0555], ["Ga", 0.666, 0.1659, 0.0531], ["Ga", 0.8332, 0.4967, 0.0551], ["Ga", 0.0036, 0.8353, 0.0553], ["Ga", 1.0, 0.3338, 0.0526], ["N", 0.0, 0.5, 0.0675], ["N", 0.1667, 0.8333, 0.0675], ["N", 0.0, 0.0, 0.0675], ["N", 0.1667, 0.3333, 0.0675], ["N", 0.3333, 0.6667, 0.0675], ["N", 0.3333, 0.1667, 0.0675], ["N", 0.5, 0.5, 0.0675], ["N", 0.6667, 0.8333, 0.0675], ["N", 0.5, 0.0, 0.0675], ["N", 0.6667, 0.3333, 0.0675], ["N", 0.8333, 0.6667, 0.0675], ["N", 0.8333, 0.1667, 0.0675], ["Ga", 0.0, 0.5, 0.1083], ["Ga", 0.1667, 0.8333, 0.1083], ["Ga", 0.0, 0.0, 0.1083], ["Ga", 0.1667, 0.3333, 0.1083], ["Ga", 0.3333, 0.6667, 0.1083], ["Ga", 0.3333, 0.1667, 0.1083], ["Ga", 0.5, 0.5, 0.1083], ["Ga", 0.6667, 0.8333, 0.1083], ["Ga", 0.5, 0.0, 0.1083], ["Ga", 0.6667, 0.3333, 0.1083], ["Ga", 0.8333, 0.6667, 0.1083], ["Ga", 0.8333, 0.1667, 0.1083], ["N", 0.1667, 0.6667, 0.1217], ["N", 0.3333, 1.0, 0.1217], ["N", 0.1667, 0.1667, 0.1217], ["N", 0.3333, 0.5, 0.1217], ["N", 0.5, 0.8333, 0.1217], ["N", 0.5, 0.3333, 0.1217], ["N", 0.6667, 0.6667, 0.1217], ["N", 0.8333, 1.0, 0.1217], ["N", 0.6667, 0.1667, 0.1217], ["N", 0.8333, 0.5, 0.1217], ["N", 0.0, 0.8333, 0.1217], ["N", 1.0, 0.3333, 0.1217], ["Ga", 0.1667, 0.6667, 0.1625], ["Ga", 0.3333, 1.0, 0.1625], ["Ga", 0.1667, 0.1667, 0.1625], ["Ga", 0.3333, 0.5, 0.1625], ["Ga", 0.5, 0.8333, 0.1625], ["Ga", 0.5, 0.3333, 0.1625], ["Ga", 0.6667, 0.6667, 0.1625], ["Ga", 0.8333, 1.0, 0.1625], ["Ga", 0.6667, 0.1667, 0.1625], ["Ga", 0.8333, 0.5, 0.1625], ["Ga", 0.0, 0.8333, 0.1625], ["Ga", 1.0, 0.3333, 0.1625], ["N", 0.0, 0.5, 0.1759], ["N", 0.1667, 0.8333, 0.1759], ["N", 0.0, 0.0, 0.1759], ["N", 0.1667, 0.3333, 0.1759], ["N", 0.3333, 0.6667, 0.1759], ["N", 0.3333, 0.1667, 0.1759], ["N", 0.5, 0.5, 0.1759], ["N", 0.6667, 0.8333, 0.1759], ["N", 0.5, 0.0, 0.1759], ["N", 0.6667, 0.3333, 0.1759], ["N", 0.8333, 0.6667, 0.1759], ["N", 0.8333, 0.1667, 0.1759], ["Ga", 0.0, 0.5, 0.2167], ["Ga", 0.1667, 0.8333, 0.2167], ["Ga", 0.0, 0.0, 0.2167], ["Ga", 0.1667, 0.3333, 0.2167], ["Ga", 0.3333, 0.6667, 0.2167], ["Ga", 0.3333, 0.1667, 0.2167], ["Ga", 0.5, 0.5, 0.2167], ["Ga", 0.6667, 0.8333, 0.2167], ["Ga", 0.5, 0.0, 0.2167], ["Ga", 0.6667, 0.3333, 0.2167], ["Ga", 0.8333, 0.6667, 0.2167], ["Ga", 0.8333, 0.1667, 0.2167], ["N", 0.1667, 0.6667, 0.23], ["N", 0.3333, 1.0, 0.23], ["N", 0.1667, 0.1667, 0.23], ["N", 0.3333, 0.5, 0.23], ["N", 0.5, 0.8333, 0.23], ["N", 0.5, 0.3333, 0.23], ["N", 0.6667, 0.6667, 0.23], ["N", 0.8333, 1.0, 0.23], ["N", 0.6667, 0.1667, 0.23], ["N", 0.8333, 0.5, 0.23], ["N", 0.0, 0.8333, 0.23], ["N", 1.0, 0.3333, 0.23], ["H", 0.3333, 1.0, 0.2513], ["H", 0.1667, 0.1667, 0.2513], ["H", 0.3333, 0.5, 0.2513], ["H", 0.5, 0.8333, 0.2513], ["H", 0.6667, 0.6667, 0.2513], ["H", 0.6667, 0.1667, 0.2513], ["H", 0.8333, 0.5, 0.2513], ["H", 0.0, 0.8333, 0.2513], ["H", 1.0, 0.3333, 0.2513], ["O", 0.1503, 0.3133, 0.9583], ["O", 0.1706, 0.5208, 0.8422], ["Nd", 0.1022, 0.3019, 0.8176], ["Al", 0.975, 0.9404, 0.7016], ["Nd", 0.1237, 0.7851, 0.7293], ["Nd", 0.283, 0.9853, 0.6533], ["O", 0.7246, 0.2885, 0.6889], ["O", 0.3112, 0.4757, 0.7435], ["Nd", 0.7009, 0.872, 0.9435], ["Nd", 0.7973, 0.9506, 0.7596], ["Nd", 0.8586, 0.766, 0.6485], ["O", 0.6052, 0.8829, 0.7875], ["O", 0.7069, 0.3387, 0.9613], ["O", 0.0424, 0.7642, 0.8399], ["O", 0.8261, 0.1377, 0.6256], ["O", 0.988, 0.5439, 0.962], ["O", 0.3881, 0.5243, 0.8822], ["O", 0.4802, 0.9891, 0.6275], ["O", 0.6299, 0.0665, 0.8544], ["Nd", 0.8051, 0.2871, 0.7844], ["Nd", 0.279, 0.2615, 0.7252], ["O", 0.2466, 0.1609, 0.7722], ["O", 0.9285, 0.8496, 0.7332], ["Al", 0.1953, 0.5343, 0.7522], ["Nd", 0.7533, 0.5975, 0.747], ["Nd", 0.8134, 0.3195, 0.6454], ["O", 0.7937, 0.4109, 0.7443], ["O", 0.777, 0.7733, 0.8541], ["O", 0.2992, 0.7336, 0.8801], ["O", 0.1224, 0.1061, 0.8373], ["O", 0.8117, 0.7953, 0.9145], ["O", 0.8621, 0.4466, 0.8269], ["Nd", 0.7283, 0.9337, 0.8309], ["Nd", 0.5273, 0.2059, 0.9308], ["Nd", 0.1382, 0.0977, 0.9433], ["O", 0.4131, 0.7237, 0.6799], ["O", 0.5315, 0.4069, 0.7267], ["O", 0.3432, 0.9579, 0.7344], ["Nd", 0.5669, 0.2172, 0.7245], ["Al", 0.3411, 0.6236, 0.8589], ["O", 0.9305, 0.9217, 0.9646], ["O", 0.4708, 0.7338, 0.8348], ["O", 0.3954, 0.0328, 0.8985], ["O", 0.2839, 0.8979, 0.8084], ["O", 0.625, 0.7208, 0.7457], ["Nd", 0.0244, 0.1564, 0.6545], ["Nd", 0.3132, 0.8436, 0.9268], ["O", 0.0656, 0.4261, 0.7776], ["O", 0.5192, 0.3506, 0.8972], ["Nd", 0.644, 0.5993, 0.8867], ["O", 0.5582, 0.6142, 0.9616], ["O", 0.0894, 0.7997, 0.9037], ["O", 0.6191, 0.4784, 0.8463], ["Nd", 0.4419, 0.9422, 0.7746], ["Nd", 0.0439, 0.603, 0.8757], ["O", 0.0003, 0.9844, 0.6243], ["Nd", 0.5616, 0.8511, 0.6466], ["O", 0.8627, 0.8637, 0.7983], ["O", 0.7307, 0.2159, 0.9031], ["O", 0.3392, 0.4093, 0.8159], ["Nd", 0.6773, 0.3183, 0.8625], ["Nd", 0.9346, 0.7022, 0.9373], ["Nd", 0.2157, 0.5251, 0.6557], ["O", 0.1643, 0.1477, 0.8991], ["Nd", 0.2845, 0.4971, 0.9281], ["O", 0.0061, 0.7133, 0.774], ["O", 0.6287, 0.5308, 0.7868], ["O", 0.8461, 0.9197, 0.6767], ["Nd", 0.9162, 0.3353, 0.7166], ["Nd", 0.9885, 0.938, 0.875], ["O", 0.7778, 0.1418, 0.7434], ["O", 0.8275, 0.5333, 0.8967], ["O", 0.1282, 0.8161, 0.625], ["O", 0.6005, 0.9113, 0.9081], ["Nd", 0.4763, 0.6329, 0.7882], ["O", 0.5654, 0.1859, 0.7767], ["O", 0.4844, 0.9991, 0.959], ["O", 0.851, 0.0476, 0.8747], ["O", 0.694, 0.7868, 0.6206], ["O", 0.3409, 0.1763, 0.6266], ["O", 0.2968, 0.6872, 0.7723], ["O", 0.1134, 0.5677, 0.724], ["Nd", 0.3923, 0.9522, 0.8544], ["O", 0.0101, 0.499, 0.6254], ["O", 0.877, 0.1365, 0.802], ["O", 0.0695, 0.8662, 0.6848], ["O", 0.4472, 0.1875, 0.841], ["Nd", 0.8076, 0.641, 0.821], ["O", 0.3931, 0.1746, 0.6886], ["Nd", 0.4965, 0.6087, 0.7063], ["Nd", 0.8978, 0.333, 0.9373], ["Nd", 0.4554, 0.2986, 0.7985], ["O", 0.8225, 0.1189, 0.961], ["O", 0.9987, 0.3383, 0.6725], ["Nd", 0.119, 0.6469, 0.8055], ["O", 0.3259, 0.4116, 0.6807], ["O", 0.3283, 0.675, 0.9575], ["O", 0.1786, 0.3413, 0.6251], ["O", 0.0903, 0.4749, 0.9101], ["O", 0.0682, 0.1235, 0.7036], ["O", 0.157, 0.8663, 0.96], ["O", 0.6639, 0.3864, 0.6237], ["Al", 0.7067, 0.0582, 0.8873], ["Nd", 0.3373, 0.2854, 0.8666], ["O", 0.6517, 0.5988, 0.6732], ["Nd", 0.4904, 0.3637, 0.6597], ["Nd", 0.1069, 0.9616, 0.8002], ["O", 0.3734, 0.6733, 0.6228], ["O", 0.3539, 0.1964, 0.9611]]}, "definitions": "The barrier for holes is the channel's valence edge less the insulator's, and that for electrons is the insulator's conduction edge less the channel's. By our own rule, the glass's valence edge passes over one filled level for every 20 anions, which in oxides usually puts it 0.2 to 0.7 eV under the highest, and with nitrogen can put it further. Its conduction edge passes over up to as many empty levels that are spread over fewer than ten atoms.", "run_times": ["r²SCAN and HSE06 on the channel's crystal in our DFT code (4 atoms): 11 s on 16 vCPUs (Intel Xeon).", "melt, quench and vibrations of the glass with PET-MAD, 6 runs (95 atoms): 1,573 to 1,672 s each on 4 vCPUs (AMD EPYC).", "r²SCAN relaxation of the glass in our DFT code, 6 runs (95 atoms): 201 to 1,237 s each on 16 vCPUs (Intel Xeon).", "levels of the glass in our DFT code, once with HSE06 and twice with dielectric-dependent PBE0, 6 runs (95 atoms): 348 to 657 s each on 16 vCPUs (Intel Xeon).", "melt and quench of the insulator on the channel with PET-MAD, 10 runs (277 atoms): 1,190 to 2,598 s each on 16 vCPUs (AMD EPYC).", "r²SCAN relaxation of the stack in our DFT code, 10 runs (367 atoms): 561 to 1,844 s each on 16 vCPUs (Intel Xeon)."]}